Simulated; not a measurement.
{"formula": "CsTbS2", "space_group": "P6_3/mmc", "property": "electronic permittivity and Born charges", "method": {"name": "HSE06 perturbation theory, with the ions held, on the structure from r²SCAN+rVV10", "program": "our DFT code", "known_error": "In our tests of HSE06 on 19 crystals without moments, the electronic permittivity was typically 2% from the measured one, and at worst 35% too low, but no tested crystal had 4f in the core."}, "notes": ["The indices and the reflectance, at normal incidence, hold well below the gap and above the vibrations, and the polarisability is by Clausius and Mossotti's relation. A single permittivity is a mean over directions, and the single index and the reflectance follow from the mean electronic permittivity. The principal indices are listed lowest first, and the birefringence is their spread.", "Tensors have x along a and y in the plane of a and b, and a Born tensor is that of the atom at its site's listed position, with a row for each direction of the field.", "The structure's stability wasn't tested in HSE06.", "The remaining notes are on the crystal's structure and ground state.", "Tb is calculated as trivalent, with its 4f electrons held in the core, so their moment and levels are left out. Its PAW file is pslibrary's, regenerated with an added f projector that was set by agreement with VASP.", "The gap in r²SCAN+rVV10 is usually too narrow, but the 4f levels that are left out, above all Pr's and Tb's, can really lie inside a wide gap, and make the real one narrower still."], "values": {"electronic_permittivity": 4.54, "refractive_index": 2.13, "principal_refractive_indices": [2.057, 2.167, 2.167], "birefringence": 0.11, "reflectance_below_the_gap": 0.131, "electronic_polarisability_Å3_per_formula_unit": 14.9, "electronic_permittivity_tensor": [[4.7, 0, 0], [0, 4.7, 0], [0, 0, 4.23]], "born_charges_e": [{"site": "Cs", "mean": 1.41, "tensor": [[1.05, 0, 0], [0, 1.05, 0], [0, 0, 2.11]]}, {"site": "Tb", "mean": 3.54, "tensor": [[4.25, 0, 0], [0, 4.25, 0], [0, 0, 2.12]]}, {"site": "S", "mean": -2.47, "tensor": [[-2.65, 0, 0], [0, -2.65, 0], [0, 0, -2.12]]}]}, "structure": {"cell": {"a": 4.072, "c": 16.019}, "sites": [["Cs", "2c", "1/3", "2/3", 0.25], ["Tb", "2a", 0, 0, 0], ["S", "4f", "1/3", "2/3", 0.5921]], "relaxed_in": "r²SCAN+rVV10", "starting_structure": "a calculated one from the Materials Project"}, "ground_state": {"method": "r²SCAN+rVV10", "program": "our DFT code", "energy_above_hull_meV_per_atom": 0, "magnetic_order_without_4f_moments": "none"}, "run_times": {"this_property": ["Our DFT code, HSE06 single point (8 atoms, 16 k-points): 29 s on 16 vCPUs (Intel Xeon).", "Our DFT code, HSE06 DFPT permittivity and Born charges with their ground state (8 atoms, 16 k-points, 128-point k-mesh for the field's response in a reduced basis, 200-point k-mesh for the sum of the electric susceptibility, 9-point k-mesh for the exact exchange in that response): 6.5 min on 32 vCPUs (Intel Xeon).", "Together these used 3.6 vCPU-hours."]}}